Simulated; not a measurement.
{"formula": "Sc3RhS6", "space_group": "R-3", "property": "elastic stiffness", "method": {"name": "r²SCAN, from the stresses under strains of about 1% with the atoms relaxed, at 0 K", "program": "dft", "known_error": "In our tests of r²SCAN on semiconductors and insulators without moments, the bulk modulus was typically 6% from the measured one (167 crystals), and the shear modulus 4%, mostly too high (57)."}, "notes": ["The constants are the independent ones, in Voigt's notation, with x along a and y in the plane of a and b.", "The first three moduli are a polycrystal's, as Hill's means of Reuss's and Voigt's bounds, and they give the sound speeds and the Debye temperature. The hydrostatic bulk modulus is a single crystal's, in the limit of zero pressure. The minimum conductivity is Cahill's estimate of what vibrations alone would carry in the same solid fully disordered, at high temperature, and isn't the crystal's.", "An elastically stable crystal can still have unstable vibrations."], "values": {"bulk_modulus_GPa": 76.2, "shear_modulus_GPa": 47.9, "young_modulus_GPa": 119, "poisson_ratio": 0.24, "elastically_stable": true, "elastic_constants_GPa": {"C11": 135, "C12": 40.5, "C13": 52.4, "C33": 124, "C44": 56.3, "C14": -2.5, "C15": -1.8}, "density_g_per_cm3": 3.61, "hydrostatic_bulk_modulus_GPa": 76.2, "bulk_modulus_bounds_GPa": [76.2, 76.2], "shear_modulus_bounds_GPa": [47.2, 48.6], "universal_anisotropy_index": 0.15, "bulk_over_shear_modulus": 1.59, "young_moduli_along_x_y_z_GPa": [110, 110, 92.8], "linear_compressibilities_along_x_y_z_per_TPa": [4.39, 4.39, 4.36], "longitudinal_sound_speed_km_per_s": 6.23, "transverse_sound_speed_km_per_s": 3.64, "mean_sound_speed_km_per_s": 4.04, "debye_temperature_K": 445, "minimum_lattice_thermal_conductivity_W_per_m_K": 1.0}, "structure": {"cell": {"a": 6.384, "c": 16.825}, "sites": [["Sc", "3a", 0, 0, 0], ["Sc", "6c", 0, 0, 0.3183], ["Rh", "3b", 0, 0, 0.5], ["S", "18f", 0.0146, 0.3164, 0.582]], "relaxed_in": "r²SCAN", "starting_structure": "a calculated one from the Alexandria database"}, "ground_state": {"method": "r²SCAN", "program": "dft", "energy_above_hull_meV_per_atom": 94, "magnetic_order": "none"}, "notes_on_the_results": {"notes": ["The remaining notes are on the crystal's structure and ground state.", "At its size, the gap in r²SCAN is typically 20 to 40% too narrow, by our tests, and can be under half the real one."]}, "run_times": {"this_property": ["r²SCAN relaxation in a fixed cell for the elastic constants, 5 runs (10 atoms, 320 k-points): from 9 s (2 steps) to 26 s (4 steps) on 16 vCPUs (AMD EPYC), summing to 1.9 min."]}}